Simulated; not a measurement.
{"material": "amorphous SiO₂/largely crystalline HfO₂ with an oxide layer of 75% Nb and 25% Dy", "family": "dipole layers between amorphous silica and largely crystalline hafnia", "design": {"dopant": "Dy", "codopant": "Nb", "share": 75}, "added_cations_1e14_per_cm2": {"Dy": 1.81, "Nb": 5.44}, "method": "Learned potentials made this structure. NEP89 quenched the two films, and PET-MAD relaxed them, and then, with every mass set to 25 u, melted the middle of the stack at 5000 K, held it at 3200 K for 4.5 ps, cooled it to 1400 K in 9 ps and then to 100 K, and relaxed it. r²SCAN in our DFT code at 500 eV (PAW, Γ point, dipole correction) then relaxed it for up to 12 steps, towards 0.12 eV/Å. Atoms tagged 0 stayed where the potentials put them, and those tagged 2 moved as one body. The undoped stacks' and crystalline oxides' values were calculated beforehand in our DFT code, with the same PAW files. A threshold shift is the vacuum step of a blank, which is the same stack with a layer of HfO₂, less this stack's. The learned potential is poor for open 4f shells, so it melted Y in place of Dy, and only the DFT relaxation tells the two apart. There Dy is trivalent, with its 4f electrons held in the core, so their levels are left out of the gap.", "check_against_measurements": "This method missed its check: for six elements, differences between mean shifts were 0.32 V off, where 0.25 was allowed and predicting no change gives 0.44. That supports a large change's direction, and not its size. The other quantities are unchecked. Measured with Dy alone, in other stacks: about −0.25 V from a 1 nm cap, of which an unknown share reached the interface (Van Elshocht et al., Journal of Vacuum Science and Technology B 27, 209, 2009). No measured shift was compared for Nb.", "limits": "There is no silicon channel, gate metal or fixed charge, and the layer was put at the interface by hand. The potentials have no explicit long-range electrostatics. PET-MAD's energies favour large dipoles more than r²SCAN's do, so it probably exaggerates differences between layers. The slab's free faces can set its gap. The melt's height is fixed by an assumed volume for each oxide, which the added thickness mostly repeats.", "note": "This is one small glass. Its step scatters from glass to glass by 0.6 to 1.2 V, depending on the layer, so only the mean of many is a prediction. A state's shares are as our DFT code divides it among the atoms, and another division would give other shares.", "caution": "Some of these results are doubtful; see the notes after them.", "zero_of_the_shifts": "The blank only adds HfO₂ to HfO₂, which should shift nothing, yet its vacuum step lies 0.26 ± 0.05 V from that of the stack with no layer, for an unknown cause. So the zero of these shifts is unsure by about that much, and those from the blank were mostly more negative than the measured ones. This layer's mean shift is negative from the blank and positive from the stack with no layer, so the calculation doesn't show which way it moves a threshold.", "threshold_shift_of_all_cells_V": {"mean": -0.151, "standard_error": 0.07, "cells": 128, "mean_from_the_stack_with_no_layer": 0.113}, "r2SCAN": {"vacuum_step_hafnia_less_silica_eV": -0.559, "slab_gap_eV": 2.951, "highest_filled_state_shares": {"Si": 0.0, "O": 0.95, "Hf": 0.05, "Nb": 0.0, "Dy": 0.0}, "lowest_empty_state_shares": {"Si": 0.01, "O": 0.32, "Hf": 0.03, "Nb": 0.64, "Dy": 0.0}, "threshold_shift_V": -1.463, "largest_force_left_eV_per_angstrom": 0.585, "dopants": {"Dy": {"effective_coordination_number": 6.21, "oxygen_bond_angstrom": 2.323, "share_of_its_oxygens_on_Si": 0.38, "share_of_its_oxygens_on_Hf": 0.46}, "Nb": {"effective_coordination_number": 4.6, "oxygen_bond_angstrom": 1.915, "share_of_its_oxygens_on_Si": 0.15, "share_of_its_oxygens_on_Hf": 0.7}}, "Si_O_Si_bridges": 44, "oxygens_on_one_Si": 8, "O_O_bonds": 0}, "structure_from_the_learned_potentials": {"cell_angstrom": [10.5, 10.5, 30.0], "elements": "Si O O Si O O Si O O O O O O O O O O O Si Si O Si O O O O Si Si O O Si O O Si Si O Si O Si Si O O O O Si Si O O O O O O O Si Si O O O Si Si Si O O Si O O O Si O O O Si O Hf Hf O Hf O O O Hf O O Hf O O O O O O Hf Hf Hf O O O O Hf O Hf Hf O O Hf Hf O O Hf O Hf Hf O Hf O Hf O Hf O O O O O Hf O O Hf O O O Hf O O O O O O O O O O O Hf O Hf Nb Nb O Dy O Nb O O O O O Nb O O Dy O O O O Nb O O O O O Nb", "tags": "11011001011100100110111101100100010001010000011110010010001101101000101011122212211221222112121122221112122112222112111122112212112121122122111211111111111111111111111111", "positions_angstrom": [[4.196, 10.293, 11.738], [3.447, 6.794, 10.024], [6.627, 9.704, 5.641], [8.383, 0.883, 10.762], [8.894, 6.284, 11.698], [6.718, 4.893, 7.835], [4.509, 2.993, 8.548], [5.893, 2.91, 9.376], [7.6, 8.615, 7.933], [7.979, 8.087, 17.432], [4.812, 5.574, 14.709], [0.57, 0.462, 13.119], [5.556, 5.339, 5.498], [1.045, 4.351, 6.159], [4.25, 9.982, 10.149], [8.348, 3.036, 8.498], [1.243, 9.675, 5.772], [7.317, 4.908, 10.299], [10.241, 5.583, 11.136], [0.204, 8.68, 6.548], [3.857, 8.746, 12.164], [6.426, 1.666, 12.69], [3.063, 0.804, 12.255], [0.337, 6.602, 10.0], [4.457, 6.346, 7.617], [7.412, 2.02, 11.414], [2.875, 7.756, 11.214], [7.862, 9.688, 6.718], [9.864, 2.401, 6.461], [10.037, 4.153, 10.42], [4.021, 10.445, 8.658], [7.293, 3.114, 6.05], [2.915, 6.08, 5.525], [0.283, 2.768, 10.034], [3.371, 5.82, 8.68], [4.822, 3.277, 6.969], [7.117, 3.914, 9.079], [7.489, 10.368, 9.856], [1.555, 5.878, 6.414], [7.386, 6.282, 11.122], [3.652, 4.265, 9.098], [3.831, 10.454, 5.537], [1.917, 5.953, 7.995], [3.85, 1.557, 8.747], [6.113, 4.17, 6.496], [1.697, 1.574, 12.687], [7.024, 7.631, 10.293], [0.584, 5.289, 12.475], [5.604, 0.288, 12.319], [1.891, 1.73, 6.39], [5.171, 9.845, 7.676], [1.261, 2.388, 11.316], [8.015, 0.734, 7.206], [0.844, 2.901, 6.895], [2.034, 5.442, 13.167], [9.223, 9.119, 6.04], [2.683, 10.059, 7.822], [0.941, 3.118, 8.508], [0.333, 8.215, 9.655], [7.853, 8.813, 9.533], [2.395, 0.167, 6.335], [3.045, 4.267, 12.946], [2.531, 6.881, 12.534], [8.362, 2.306, 7.027], [1.653, 8.658, 10.549], [4.749, 7.971, 5.618], [0.517, 7.113, 6.157], [4.431, 6.442, 6.003], [9.367, 8.689, 10.128], [0.293, 8.938, 8.156], [9.716, 1.507, 10.062], [5.069, 9.499, 6.077], [2.468, 9.263, 18.199], [6.189, 2.246, 20.311], [1.003, 1.979, 16.11], [3.641, 9.153, 22.683], [4.758, 7.404, 22.972], [6.123, 0.402, 24.444], [3.532, 4.085, 16.855], [3.639, 5.658, 22.683], [4.756, 0.403, 22.969], [9.379, 5.733, 18.774], [5.014, 2.184, 18.636], [7.422, 9.147, 24.072], [3.641, 2.155, 22.681], [10.092, 7.634, 20.795], [8.891, 5.65, 22.683], [6.167, 2.147, 22.485], [8.566, 0.397, 24.494], [2.449, 7.742, 20.29], [9.202, 0.386, 18.685], [2.173, 9.152, 24.076], [9.084, 3.706, 19.134], [3.317, 3.905, 24.496], [8.004, 9.523, 19.597], [7.436, 4.276, 14.856], [8.566, 3.896, 24.493], [4.756, 3.906, 22.969], [8.571, 7.399, 24.5], [7.418, 2.147, 24.07], [4.637, 0.718, 17.225], [6.852, 7.452, 14.987], [2.476, 5.557, 18.719], [2.17, 2.154, 24.071], [3.737, 7.55, 18.861], [0.874, 3.904, 24.445], [8.892, 9.147, 22.683], [1.225, 9.236, 20.385], [7.469, 1.252, 13.919], [10.01, 7.399, 22.975], [10.006, 3.899, 22.97], [0.921, 9.142, 22.492], [7.421, 5.648, 24.072], [10.172, 0.39, 20.704], [6.22, 9.116, 20.333], [3.322, 7.406, 24.502], [1.061, 1.997, 20.408], [8.277, 3.294, 17.332], [5.01, 5.748, 18.776], [4.891, 3.919, 20.729], [6.169, 9.145, 22.488], [6.129, 7.399, 24.446], [7.591, 2.424, 15.804], [9.613, 1.841, 15.058], [6.124, 3.902, 24.444], [2.17, 5.654, 24.075], [7.957, 1.756, 19.537], [0.917, 2.147, 22.488], [7.449, 7.173, 20.135], [1.769, 5.609, 16.797], [6.168, 5.649, 22.487], [7.391, 4.117, 20.153], [0.919, 5.648, 22.49], [10.216, 3.603, 20.804], [3.314, 7.126, 16.823], [3.316, 0.405, 24.494], [8.89, 2.146, 22.68], [5.603, 1.988, 16.0], [0.879, 7.398, 24.451], [0.875, 0.404, 24.445], [5.46, 0.428, 20.83], [6.142, 5.655, 20.422], [2.258, 0.391, 20.49], [10.006, 0.398, 22.97], [3.756, 4.11, 18.711], [7.327, 9.13, 16.137], [0.201, 0.165, 16.813], [3.994, 3.318, 14.659], [2.036, 5.899, 14.75], [9.102, 7.505, 19.237], [0.829, 3.848, 16.588], [8.815, 9.365, 14.787], [0.539, 7.222, 16.921], [2.073, 9.102, 15.244], [5.05, 9.178, 18.704], [6.547, 5.785, 14.258], [2.506, 3.047, 19.494], [6.41, 6.16, 12.399], [3.614, 7.672, 14.805], [1.905, 2.26, 14.182], [10.462, 2.071, 18.616], [7.837, 0.373, 16.904], [5.496, 2.83, 13.195], [9.305, 0.352, 13.821], [10.371, 9.058, 18.717], [8.773, 10.483, 12.06], [5.009, 7.435, 20.8], [2.897, 1.303, 16.573], [5.465, 9.606, 16.067], [1.213, 9.001, 16.881]]}, "structure_after_r2SCAN": {"cell_angstrom": [10.5, 10.5, 30.0], "elements": "Si O O Si O O Si O O O O O O O O O O O Si Si O Si O O O O Si Si O O Si O O Si Si O Si O Si Si O O O O Si Si O O O O O O O Si Si O O O Si Si Si O O Si O O O Si O O O Si O Hf Hf O Hf O O O Hf O O Hf O O O O O O Hf Hf Hf O O O O Hf O Hf Hf O O Hf Hf O O Hf O Hf Hf O Hf O Hf O Hf O O O O O Hf O O Hf O O O Hf O O O O O O O O O O O Hf O Hf Nb Nb O Dy O Nb O O O O O Nb O O Dy O O O O Nb O O O O O Nb", "tags": "11011001011100100110111101100100010001010000011110010010001101101000101011122212211221222112121122221112122112222112111122112212112121122122111211111111111111111111111111", "positions_angstrom": [[4.107, 10.358, 11.725], [3.471, 6.817, 9.988], [6.627, 9.704, 5.641], [8.424, 0.82, 10.754], [8.941, 6.248, 11.697], [6.718, 4.893, 7.835], [4.509, 2.993, 8.548], [5.886, 2.924, 9.388], [7.6, 8.615, 7.933], [7.697, 7.935, 16.942], [4.624, 5.298, 14.527], [0.584, 0.379, 12.969], [5.556, 5.339, 5.498], [1.045, 4.351, 6.159], [4.117, 9.966, 10.15], [8.348, 3.036, 8.498], [1.243, 9.675, 5.772], [7.392, 4.916, 10.252], [10.212, 5.546, 10.951], [0.204, 8.68, 6.548], [3.786, 8.811, 12.171], [6.501, 1.659, 12.633], [3.053, 0.922, 12.296], [0.122, 6.541, 9.72], [4.457, 6.346, 7.617], [7.494, 2.017, 11.386], [2.904, 7.71, 11.233], [7.862, 9.688, 6.718], [9.864, 2.401, 6.461], [9.922, 4.077, 10.361], [4.021, 10.445, 8.658], [7.293, 3.114, 6.05], [2.915, 6.08, 5.525], [0.213, 2.725, 9.964], [3.371, 5.82, 8.68], [4.822, 3.277, 6.969], [7.117, 3.914, 9.079], [7.443, 10.345, 9.88], [1.555, 5.878, 6.414], [7.426, 6.256, 11.119], [3.652, 4.265, 9.098], [3.831, 10.454, 5.537], [1.917, 5.953, 7.995], [3.85, 1.557, 8.747], [6.113, 4.17, 6.496], [1.582, 1.593, 12.59], [7.04, 7.615, 10.316], [0.814, 5.331, 12.07], [5.522, 0.434, 12.183], [1.891, 1.73, 6.39], [5.171, 9.845, 7.676], [1.217, 2.355, 11.191], [8.015, 0.734, 7.206], [0.844, 2.901, 6.895], [2.191, 5.235, 12.903], [9.223, 9.119, 6.04], [2.683, 10.059, 7.822], [0.941, 3.118, 8.508], [0.278, 8.164, 9.621], [7.837, 8.805, 9.541], [2.395, 0.167, 6.335], [3.154, 4.027, 12.612], [2.852, 6.713, 12.514], [8.362, 2.306, 7.027], [1.567, 8.462, 10.621], [4.749, 7.971, 5.618], [0.517, 7.113, 6.157], [4.431, 6.442, 6.003], [9.354, 8.716, 10.121], [0.293, 8.938, 8.156], [9.698, 1.431, 9.939], [5.069, 9.499, 6.077], [2.574, 9.486, 17.398], [6.036, 2.261, 19.792], [0.723, 2.089, 15.929], [3.512, 9.198, 22.119], [4.629, 7.449, 22.408], [5.994, 0.446, 23.88], [3.237, 4.015, 16.514], [3.51, 5.703, 22.119], [4.627, 0.448, 22.405], [9.266, 5.884, 18.131], [4.763, 2.154, 18.203], [7.293, 9.192, 23.508], [3.512, 2.2, 22.117], [9.986, 7.718, 20.202], [8.762, 5.695, 22.12], [6.038, 2.192, 21.922], [8.437, 0.442, 23.93], [2.297, 7.904, 19.623], [8.895, 0.564, 18.207], [2.044, 9.196, 23.512], [9.151, 3.908, 18.434], [3.188, 3.95, 23.932], [7.916, 9.489, 19.024], [7.38, 4.33, 15.149], [8.437, 3.941, 23.929], [4.627, 3.951, 22.405], [8.442, 7.444, 23.936], [7.289, 2.192, 23.506], [4.267, 0.509, 16.949], [6.334, 7.313, 14.69], [2.398, 5.625, 18.344], [2.042, 2.198, 23.508], [3.665, 7.566, 18.343], [0.746, 3.949, 23.881], [8.764, 9.192, 22.119], [1.017, 9.336, 19.844], [7.396, 0.984, 13.842], [9.881, 7.444, 22.411], [9.877, 3.944, 22.406], [0.793, 9.187, 21.928], [7.292, 5.693, 23.508], [10.058, 0.425, 20.234], [6.13, 9.136, 19.816], [3.193, 7.451, 23.938], [0.975, 1.988, 19.878], [8.314, 2.547, 17.116], [4.941, 5.76, 18.236], [4.85, 3.994, 20.209], [6.04, 9.19, 21.924], [6.0, 7.444, 23.882], [7.286, 2.281, 15.468], [9.465, 1.959, 14.706], [5.996, 3.947, 23.88], [2.041, 5.699, 23.511], [7.837, 1.65, 19.405], [0.788, 2.192, 21.924], [7.394, 7.226, 19.643], [1.602, 5.586, 16.435], [6.04, 5.694, 21.923], [7.3, 4.176, 19.269], [0.79, 5.692, 21.926], [10.074, 3.606, 20.125], [3.174, 7.113, 16.39], [3.188, 0.45, 23.93], [8.761, 2.191, 22.116], [5.359, 1.798, 15.72], [0.75, 7.443, 23.887], [0.746, 0.448, 23.881], [5.29, 0.436, 20.294], [6.147, 5.688, 19.843], [2.175, 0.417, 19.866], [9.878, 0.443, 22.406], [3.646, 4.154, 18.35], [7.064, 9.023, 15.672], [0.107, 0.01, 15.671], [3.816, 3.086, 14.505], [1.909, 5.427, 14.482], [9.001, 7.67, 18.634], [0.379, 3.97, 16.64], [8.512, 9.124, 14.428], [0.468, 7.281, 16.405], [2.108, 8.921, 14.604], [4.999, 9.228, 18.158], [6.355, 5.518, 14.164], [2.412, 3.218, 19.294], [6.398, 5.99, 12.317], [3.927, 7.714, 14.499], [1.647, 2.425, 13.993], [10.599, 1.778, 17.986], [7.61, 0.18, 16.509], [5.853, 2.951, 13.324], [9.387, 0.227, 13.864], [10.263, 9.254, 18.076], [8.851, 10.467, 12.041], [4.902, 7.472, 20.216], [2.655, 1.386, 16.186], [5.142, 9.528, 15.51], [1.231, 8.993, 16.185]]}, "notes_on_the_results": {"known_limit": "Where our DFT code holds a lanthanide's 4f shell in the core, it uses pslibrary's PAW files with an added f projector. That projector was set by agreement with VASP, so a repeat in VASP isn't wholly independent. "}, "run_times": ["melt and quench of 2 cells with the learned potential PET-MAD, 64 runs (170 atoms): 2,602 to 6,623 s each on 4 vCPUs (AMD EPYC, Intel Xeon).", "r²SCAN relaxation in our DFT code, 128 runs (170 atoms): 112 to 731 s each on 16 vCPUs (AMD EPYC, Intel Xeon).", "HSE06 single point in our DFT code, 4 runs (170 atoms): 587 to 910 s each on 16 vCPUs (AMD EPYC, Intel Xeon)."]}